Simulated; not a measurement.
{"formula": "Ni2Zn", "space_group": "Pnma", "property": "orbital make-up of the electronic states", "method": {"name": "r²SCAN, with Löwdin's projections of the states", "program": "our DFT code", "known_error": "In our tests on 61 crystals, our DFT code and VASP agreed within 0.05 eV on a centre and 1 point on a share nine times in ten, but another choice of orbitals often changes a share by 10 to 60% of itself, and typically moves a centre by 0.1 eV, or by 0.3 for an early metal's d and 0.7 for a metal's p."}, "notes": ["Our DFT code projects the states on free atoms' orbitals, made orthogonal by Löwdin's method, and our own script averages over energy, so counts and shares are approximate.", "A shell's centre is the mean energy of the middle 80% of its filled states, over all its element's atoms, and its marks are the means around their 10% and 90% points. Its count includes its share of the bonds, so a formally empty shell has one too.", "In our tests against measurement (in arXiv:1505.05245 and arXiv:2007.11150), r²SCAN put the d states of Zn and Cd 1.6 to 3.2 eV too high.", "Energies are from the Fermi level, and states are counted down to −12 eV, or −17 for Zn 3d. A shell may have gaps between its marks, so its centre is a mean and needn't be a level. Weight in a distant band can pull a mark far out, and the centre too.", "Densities of states are of both spins, and are converged to about 5%, except beside narrow peaks and in dips. Those at the Fermi level are averaged over about 0.1 eV, so beside a steep edge they take in its tail.", "The rest of the states lies in shells that aren't named, such as most elements' outer s, or in no orbital, as between the atoms. Most metals' empty p shells aren't projected on, so their neighbours' counts and shares take in part of that weight."], "caution": "The crystal's structure or ground state is in some doubt; see the notes after the results.", "structure": {"cell": {"a": 4.993, "b": 3.607, "c": 7.443}, "sites": [["Ni", "4c", 0.1102, 0.25, 0.2493], ["Ni", "4c", 0.1301, 0.25, 0.5806], ["Zn", "4c", 0.1371, 0.25, 0.9108]], "relaxed_in": "r²SCAN", "starting_structure": "a calculated one from the Alexandria database"}, "values": {"filled_shells": {"Ni 3d": {"electrons_per_atom": 9.0, "centre_eV": -1.73, "lower_mark_eV": -3.4, "upper_mark_eV": -0.5}, "Zn 3d": {"electrons_per_atom": 10.0, "centre_eV": -7.35, "lower_mark_eV": -7.7, "upper_mark_eV": -6.7}}, "states_at_the_fermi_level_per_eV_per_atom": 0.53, "mean_states_per_eV_per_atom_in_ranges_from_the_fermi_level": {"−1.5 to 0 eV": 1.91, "−0.3 to 0 eV": 0.76, "0 to 0.3 eV": 0.58, "0 to 1.5 eV": 0.41}, "shares_at_the_fermi_level_percent": {"Ni 3d": 82, "Zn 3d": 1, "the rest": 18}, "states_at_the_fermi_level_per_eV_per_atom_of_its_element": {"Ni 3d": 0.65, "Zn 3d": 0.012}}, "ground_state": {"method": "r²SCAN", "program": "our DFT code", "energy_above_hull_meV_per_atom": 29, "magnetic_order": "ferromagnetic"}, "notes_on_the_results": {"notes": ["Within 1.5 eV of the Fermi level the density of states, per eV and atom and averaged over about 0.1 eV, is highest (2.87) at −0.75 eV. Within 1.5 eV of the Fermi level it is lowest (0.26) at +1.10 eV.", "The remaining notes are on the crystal's structure and ground state.", "DFT often gives a metal weak moments that the real one lacks, so this one's may not be real."]}, "run_times": {"this_property": ["Our DFT code, r²SCAN single point with density of states (12 atoms, 350 k-points, 2,106-point k-mesh for the density of states, spin-polarised): 2.2 min on 16 vCPUs (Intel Xeon)."]}}